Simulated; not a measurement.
{"title": "H• breaking the Si–Si back bond of (*GeH)(*Si)₂SiH, on Si₀.₅Ge₀.₅(100)-(2×1), with one H on each dimer atom, at site 6", "sort": "a radical's attack on a back bond", "process": "chemical etching, by neutral molecules or atoms in a vacuum, with no ions, light or solvent", "equation": "(*GeH)(*Si)₂SiH + H(g) → (*GeH)(*Si)SiH₂ + *Si•", "notation": "A star marks an atom that is bound to the rest of the solid, a dot a dangling bond, and (g) one molecule or atom in the gas.", "surface": "Si₀.₅Ge₀.₅(100)-(2×1), with one H on each dimer atom.", "molecules": ["H, hydrogen atom"], "series": [{"series": "A radical breaks one of a surface atom's bonds (the etchant: H; the surface: Si₀.₅Ge₀.₅(100)-(2×1), with one H on each dimer atom; the site: 6; the atom's end groups: H; the atom's bonds to the solid: 3; the atom that the radical attacks: the reacting one; the kind of bond: one to the solid)", "what_changes": "the bond", "here": "to *Si (a back bond)"}, {"series": "A radical breaks one of a surface atom's bonds (the etchant: H; the atom's end groups: H; the atom's bonds to the solid: 3; the atom that the radical attacks: the reacting one; the kind of bond: one to the solid)", "what_changes": "the surface and its site, and where an atom has unlike bonds the one that breaks", "here": "Si₀.₅Ge₀.₅(100)-(2×1), with one H on each dimer atom; site 6; (*GeH)(*Si)₂SiH; bond to *Si (a back bond)"}, {"series": "A radical breaks one of a surface atom's bonds (the etchant: H; the surface: Si₀.₅Ge₀.₅(100)-(2×1), with one H on each dimer atom; the site: 6; the atom's end groups at first: H; the atom that the radical attacks: the reacting one; the kind of bond: one to the solid; the earlier steps' gas: H₂)", "what_changes": "the number of earlier steps on that atom, and where an atom has unlike bonds the one that breaks", "here": "0, (*GeH)(*Si)₂SiH, bond to *Si (a back bond)"}], "method": {"slab": "The slab was cut from the bulk crystal, with 7 atomic layers and an H-capped back. The lowest 2 layers and their H are held. For this record DFT relaxed all but the 32 held atoms of the slab's 80 (Ge₂₈Si₂₈H₂₄), in a periodic cell of 11.07 by 11.07 Å at 90° (1.22 nm²) that is 25 Å high. The cell's sides and the held atoms' places were set beforehand, with our DFT code, another plane-wave PAW code.", "dft": "Plane-wave PAW DFT in VASP 6.6.1, with a cutoff of 500 eV, a 2×2 mesh of k-points shifted from Γ by 0.5 and 0.5 of a step, Gaussian smearing of 0.01 eV and a dipole correction. Each gas is one molecule in a box, at the same cutoff. The PAW datasets are VASP's Ge_GW, H_GW and Si, whose projectors are applied in real space on slabs. Structures were converged on r²SCAN+rVV10's own forces, to 0.03 eV/Å unless a doubt says otherwise, by our optimiser, in which a learned potential only chooses the next point. Each energy is then a single point from a fresh start, with its total moment held at a whole number. Where a closed shell on a slab had orbitals that polarise easily, or a narrow gap, a start with opposed moments was tried too, and a triplet if that won, if the gap was narrow or, in r²SCAN+rVV10, if one atom had filled and empty levels close together. A molecule with a small gap was tried at other total moments. Other methods began from r²SCAN+rVV10's moments, and on a slab kept an open shell's total. The lowest state is given, and that search can miss a lower one. The values in HSE06-D3(BJ), rev-vdW-DF2 and RPBE are such single points on r²SCAN+rVV10's structures, and not those methods' own minima or saddles. RPBE has no dispersion term, so can put a state that dispersion binds, as it does a large adsorbed molecule, far too high. Short launches in RPBE start each run, seed its spins, and print the charges of r²SCAN+rVV10's orbitals, which they then hold still. Their energies and forces, of which VASP can warn, aren't used. HSE06's exact exchange is on VASP's coarser grid (PRECFOCK = Fast), which by an estimate puts about 1% of such cases off by 0.02 to 0.05 eV, or over 10% of a small value.", "search": "Paths were searched with the potential PET-MAD (PET-MAD-S 1.6, learned from r²SCAN without spin), with D3(BJ) added. From 2 choices of reacting atoms it relaxed 80 poses with the bonds half made, tried to climb from 5 of them to saddles, and drove the bonds from 26 other starts, and found 6 paths, repeats included. The lowest paths, if any, were then tried in DFT. A lower path, or another reaction altogether, may exist. Any barrier between the gas and the path's start wasn't searched for in DFT. Beside those counts, a second search from 26 new starts, with another learned potential, offered DFT no further path. Paths that begin after some other reaction were refused. That was so for 4 of the first search's tries, so another reaction may come first. The lowest product was also sought by a second search, from new starts. Products with no other broken bond were also sought from every side of the bond. The searches for paths gave DFT none of this step. In a further try DFT led the etchant to the bond along 5 open lines, which PET-MAD had helped to choose. On a line, one of the etchant's atoms was held near points 0.2 Å apart while the rest relaxed roughly, and was then let go. Saddles were sought freely from the humps of any line that ended as asked. Of 5 starts, 3 gave the step's new bonds with no other change, and 2 took the etchant to another atom or bond. The path that is given came from that try.", "clusters": "A value “on a cluster” is the slab's in HSE06-D3(BJ), plus the named method's less HSE06-D3(BJ)'s on H17Ge2Si7, which is cut from each structure around the reacting atoms, with H on its 12 cut bonds. A gas is its own cluster. Those runs are PySCF's, all-electron and scalar-relativistic (X2C), with density fitting and no counterpoise correction. The functionals are in x2c-TZVPPall with added diffuse functions, and the VV10 and rVV10 terms are evaluated on densities that were converged without them. Whatever the cluster leaves out, such as most of a molecule's binding by dispersion, stays the hybrid's. As a test of the cut, the change from r²SCAN+rVV10 to HSE06-D3(BJ) in the reaction energy differs by 0.04 eV between cluster and slab, or 4% of that value. In six steps of deposition, ωB97M-V's values on a cluster lay a mean 0.07 eV (6%) from its values on the whole slab in our DFT code, mostly binding more, and 0.19 eV (25%) for one adsorption.", "zero_point_terms": "They are harmonic, from the vibrations of 11 atoms at and around the reacting bonds, with all the others held. DFT's are from central differences of 0.03 Å, which soften the turning of an X–H, so that a free H₂'s or HF's reads up to about 200i cm⁻¹. "}, "known_errors": ["For five abstractions of H from silanes and germane by H or Br atoms in the gas, whose measured activation energies are 0.03 to 0.22 eV, r²SCAN+rVV10 and HSE06-D3(BJ) gave no barrier, and CCSD(T) on r²SCAN+rVV10's paths was 67% too low, so all missed our mark. The highest step of one atom's removal didn't predict the measured activation energies of eight whole etches of Si and SiO₂, and missed our mark. Three of those, all by halogens or their atoms, had a stage for which no path to a stable product was found, and the other five were off by 0.8 eV on average (about 80%). These checks, and any counts of repeated searches, are from calculations in our DFT code, another code. The quickest 26 of 28 steps that were searched afresh in both codes had the same sort of outcome, though in one a search found only a part of the path. Their r²SCAN+rVV10 barriers and other energies differed by a mean 0.018 eV (under 2%), and by at most 0.05 eV but for two reaction energies (0.13 and 0.28 eV), whose searches probably found different products. The other 2 weren't compared.", "In a random 44 steps with a whole barrier, a harder search from another seed moved that by a mean 0.04 eV (3%), and lowered no highest saddle by over 0.05 eV, but in two it found only a barrier 0.3 or 0.5 eV (5 or 48%) higher. Of eight with a partial or stray path, it lowered one by 1.05 eV (75% of those barriers' mean). Of 11 with no barrier, it gave a saddle in one. ", "Energies are electronic ones, extrapolated to no smearing, with no zero-point, thermal or entropy terms and no spin–orbit coupling. They hold for this slab and coverage, and the slab's size wasn't varied for this case."], "doubts": ["Semilocal DFT spreads an unpaired electron too widely, which usually lowers a radical's barriers, and can remove them.", "The alloy is one random arrangement, with each layer half Ge and every dimer Si–Ge, whereas Ge gathers at a real face."], "reacting_bonds": {"mechanism_searched": "The radical binds to the reacting Si atom, and the bond parts. An attack on the bond's other atom is another step.", "site_and_mechanism": "directly", "bonds_to_form": ["Si55–H81"], "bonds_to_break": ["Si55–Si48"]}, "outcome": "No barrier was found along this path. DFT followed it to the reacted state. It starts 0.07 eV below the reactants apart, with the gas's nearest atom 2.5 Å from one of the surface's. The etchant was led in along one line, and was let go 1.9 Å from the atom at which it was aimed. From any point to a later one the energy rose by no more than 0.01 eV. A free etchant may well be drawn to another atom first.", "values": [{"quantity": "barrier from the path's start to its end", "definition": "No saddle was found, in r²SCAN+rVV10. The other methods didn't test that.", "eV": {"r²SCAN+rVV10": 0.0}}, {"quantity": "reaction energy", "definition": "The energy of the path's end less that of the reactants apart. It's negative where the step releases energy. The product is the minimum in which this path ends, and may not be the lowest.", "eV": {"r²SCAN+rVV10": -1.02, "HSE06-D3(BJ)": -0.96, "rev-vdW-DF2": -1.11, "RPBE": -0.91, "ωB97M-V on a cluster": -1.01}, "agreement": "The slab's 3 methods with dispersion agree on the sign, and span 0.15 eV, or 15% of r²SCAN+rVV10's value. RPBE, without dispersion, has the same sign as r²SCAN+rVV10.", "zero_point_term_to_add_eV": {"r²SCAN+rVV10": 0.19}}], "notes": ["A separate search over sites and conformers found no product of this equation alone that lies more than 0.05 eV below this path's."], "states": {"about": "All of these are r²SCAN+rVV10's, unless a key names another method. An atom's number is its place in the cell, and a bonded neighbour is any atom within about 1.3 times the sum of the covalent radii, which at a saddle can be a mere contact. Energies count from the surface before the step, with any arriving gas far away. Stiff vibrations are the harmonic ones above 1300 cm⁻¹, of the atoms around the reacting bonds alone. An atom's moment is that within its Voronoi cell. A slab's gap and edges are those of the whole thin slab at its k-points, surface states and underside included, so they aren't the material's own. Those points omit Γ, so they can overstate even the slab's gap, and serve only to compare states. The dipole is the whole cell's, and is positive where its positive end is on top. Bader's charges are left out where their basins were doubtful, and on a slab with covalent bonds between like atoms, where their signs can mislead. Hirshfeld's are on another scale, and are usually several times smaller. ", "in_order": [{"state": "the surface before the step", "is": "a minimum", "lengths_Å": {"Si55–Si48": 2.36}, "stiff_vibrations_per_cm": [2081, 2084, 2155], "bonded_neighbours_Å": {"Si48": "Si35 2.35, Si55 2.36, Si40 2.40, Ge56 2.41", "Si55": "H79 1.49, Si47 2.35, Si48 2.36, Ge54 2.46"}, "hirshfeld_charges_e": {"Si48": 0.0, "Si55": 0.07}, "gap_eV": {"r²SCAN+rVV10": 1.68, "HSE06-D3(BJ)": 2.07}, "band_edges_from_the_vacuum_eV": {"r²SCAN+rVV10": {"highest_filled": -5.06, "lowest_empty": -3.38}, "HSE06-D3(BJ)": {"highest_filled": -5.27, "lowest_empty": -3.2}}, "dipole_e_Å": 0.01}, {"state": "the arriving gas", "is": "an atom of H", "bonded_neighbours_Å": {"H81": "none"}, "hirshfeld_charges_e": {"H81": 0.0}, "moments_muB": {"molecule": 1.0, "H81": 1.0}}, {"state": "the path's start", "is": "no minimum, but the outer end of the line along which the etchant was led", "energy_eV": -0.07, "lengths_Å": {"Si55–H81": 3.44, "Si55–Si48": 2.36}}, {"state": "the path's end", "is": "a minimum", "energy_eV": -1.02, "lengths_Å": {"Si55–H81": 1.5, "Si55–Si48": 3.35}, "stiff_vibrations_per_cm": [2074, 2088, 2120, 2180], "bonded_neighbours_Å": {"Si48": "Si35 2.33, Si40 2.35, Ge56 2.39", "Si55": "H79 1.49, H81 1.50, Si47 2.38, Ge54 2.43", "H81": "Si55 1.50"}, "hirshfeld_charges_e": {"Si48": 0.03, "Si55": 0.12, "H81": -0.08}, "moments_muB": {"cell": 1.0, "Si48": 0.58}, "gap_eV": {"r²SCAN+rVV10": 0.89, "HSE06-D3(BJ)": 1.2}, "dipole_e_Å": -0.02}]}, "structures": {"about": "Positions in Å of the reacting groups and the atoms that hold them, with the vacuum along +z. The minima and saddles are r²SCAN+rVV10's. The slab is periodic in its plane, so two bonded atoms may be printed a cell apart.", "the path's start": "Si35 2.77 -0.01 12.37; Si40 0.04 2.77 12.59; Si47 -1.29 -1.46 13.92; Si48 1.46 1.29 13.82; Ge54 2.26 -2.19 15.14; Si55 0.51 -0.47 15.07; Ge56 3.26 2.17 15.16; H79 0.16 -0.03 16.45; H81 -0.39 -1.92 18.05", "the path's end": "Si35 2.74 -0.03 12.36; Si40 0.03 2.80 12.54; Si47 -1.24 -1.48 14.00; Si48 1.50 1.39 13.71; Ge54 2.36 -2.34 15.20; Si55 0.36 -1.05 15.71; Ge56 3.23 2.17 15.15; H79 0.58 0.34 16.20; H81 -0.18 -1.80 16.89"}, "run_times": ["search for the step's paths with the learned potential PET-MAD and D3(BJ), 2 runs (81 atoms): 836 to 2,082 s each on 16 vCPUs (AMD EPYC).", "starts for a second search with the learned potential PET-MAD and D3(BJ), 2 runs (81 atoms): 90 to 112 s each on 8 vCPUs (AMD EPYC).", "searches for saddles and their ends with a learned potential, and not DFT, 2 runs (81 atoms): 31 to 98 s each on one shared H100.", "search for the lowest product with the learned potential PET-MAD and D3(BJ) (81 atoms): 179 s on 16 vCPUs (AMD EPYC).", "single points of a molecule or a capped cluster in HSE06-D3(BJ), ωB97M-V, r²SCAN+rVV10, in a triple-zeta basis, in PySCF, 4 runs (25 to 29 atoms): 220 to 1,051 s each on 16 vCPUs (AMD EPYC, Intel Xeon).", "single points of a molecule or a capped cluster in HSE06-D3(BJ), ωB97M-V, r²SCAN+rVV10, in a triple-zeta basis, in PySCF (1 atoms): 7 s on 8 vCPUs (Intel Xeon).", "search for open lines to the bond with the learned potential PET-MAD and D3(BJ) (81 atoms): 357 s on 16 vCPUs (AMD EPYC).", "first guesses at the step's saddles with the learned potential PET-MAD and D3(BJ) (81 atoms): 124 s on 16 vCPUs (AMD EPYC).", "relaxations with a learned potential, and not DFT (81 atoms): 5 s on one shared H100.", "checks of the proposed structures with the learned potential PET-MAD and D3(BJ) (81 atoms): 17 s on 8 vCPUs (AMD EPYC).", "search for an intact product with the learned potential PET-MAD and D3(BJ) (81 atoms): 365 s on 16 vCPUs (AMD EPYC)."]}